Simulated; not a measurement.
{"material": "amorphous SiO₂/largely crystalline HfO₂ with an oxide layer of 75% Ag and 25% B", "family": "dipole layers between amorphous silica and largely crystalline hafnia", "design": {"dopant": "B", "codopant": "Ag", "share": 75}, "added_cations_1e14_per_cm2": {"Ag": 5.44, "B": 1.81}, "method": "Learned potentials made this structure. NEP89 quenched the two films, and PET-MAD relaxed them, and then, with every mass set to 25 u, melted the middle of the stack at 5000 K, held it at 3200 K for 4.5 ps, cooled it to 1400 K in 9 ps and then to 100 K, and relaxed it. r²SCAN at 500 eV (PAW, Γ point, dipole correction) then relaxed it for up to 12 steps, towards 0.12 eV/Å. Atoms tagged 0 stayed where the potentials put them, and those tagged 2 moved as one body. The undoped stacks' and crystalline oxides' values were calculated beforehand in the DFT code, with the same PAW files. A threshold shift is the vacuum step of a blank, which is the same stack with a layer of HfO₂, less this stack's.", "check_against_measurements": "This method missed its check: for six elements, differences between mean shifts were 0.32 V off, where 0.25 was allowed and predicting no change gives 0.44. That supports a large change's direction, and not its size. The other quantities are unchecked. No measured shift was compared for Ag. No measured shift was compared for B.", "limits": "There is no silicon channel, gate metal or fixed charge, and the layer was put at the interface by hand. The potentials have no explicit long-range electrostatics. PET-MAD's energies favour large dipoles more than r²SCAN's do, so it probably exaggerates differences between layers. The slab's free faces can set its gap. The melt's height is fixed by an assumed volume for each oxide, which the added thickness mostly repeats.", "note": "This is one small glass. Its step scatters from glass to glass by 0.6 to 1.2 V, depending on the layer, so only the mean of many is a prediction. A state's shares are as the DFT code divides it among the atoms, and another division would give other shares.", "zero_of_the_shifts": "The blank only adds HfO₂ to HfO₂, which should shift nothing, yet its vacuum step lies 0.26 ± 0.05 V from that of the stack with no layer, for an unknown cause. So the zero of these shifts is unsure by about that much, and those from the blank were mostly more negative than the measured ones.", "threshold_shift_of_all_cells_V": {"mean": -0.777, "standard_error": 0.094, "cells": 124, "mean_from_the_stack_with_no_layer": -0.51}, "left_out_of_the_mean_because": "the gap was under 0.2 eV", "r2SCAN": {"vacuum_step_hafnia_less_silica_eV": 2.155, "slab_gap_eV": 0.197, "highest_filled_state_shares": {"O": 0.52, "Si": 0.0, "Hf": 0.03, "Ag": 0.45, "B": 0.0}, "lowest_empty_state_shares": {"O": 0.47, "Si": 0.09, "Hf": 0.0, "Ag": 0.44, "B": 0.0}, "threshold_shift_V": -3.739, "largest_force_left_eV_per_angstrom": 0.575, "dopants": {"Ag": {"effective_coordination_number": 2.41, "oxygen_bond_angstrom": 2.242, "share_of_its_oxygens_on_Si": 0.36, "share_of_its_oxygens_on_Hf": 0.73}, "B": {"effective_coordination_number": 2.95, "oxygen_bond_angstrom": 1.365, "share_of_its_oxygens_on_Si": 0.33, "share_of_its_oxygens_on_Hf": 0.67}}, "Si_O_Si_bridges": 46, "oxygens_on_one_Si": 4, "O_O_bonds": 0}, "structure_from_the_learned_potentials": {"cell_angstrom": [10.5, 10.5, 29.0], "elements": "O O Si O O O O Si O O O Si O O O Si O Si Si O O O O O O O Si O Si Si O O O Si O O Si O Si O Si O O O O Si O O Si O Si O O O O Si O O Si O O Si Si O O Si Si O Si Si O O O Hf O Hf O Hf Hf Hf Hf Hf O O O O O Hf O O O O O O O Hf O Hf O Hf O Hf O O Hf O Hf O Hf O O O Hf O O O O Hf O O O O O Hf O Hf Hf O O O Hf O Hf O O O O Hf O Hf O O O O Ag B O O O B Ag O Ag Ag O Ag Ag O", "tags": "01110110011110011111010011011001010100000110011000001100011110110000110111122212122222121112121122212221112212111122212212121121121111112222212111111111111111", "positions_angstrom": [[8.967, 6.445, 8.463], [8.234, 0.986, 17.29], [1.263, 3.537, 12.332], [4.974, 6.739, 10.072], [9.405, 0.626, 8.349], [5.76, 10.327, 17.081], [9.175, 4.876, 10.533], [9.169, 3.607, 6.594], [5.308, 5.463, 5.635], [7.832, 3.549, 12.37], [8.185, 8.803, 12.848], [7.645, 7.444, 12.184], [3.566, 7.917, 11.96], [7.286, 8.563, 8.226], [1.901, 3.538, 7.876], [0.754, 0.432, 12.151], [7.458, 10.494, 10.023], [2.067, 4.296, 9.302], [9.134, 10.431, 9.765], [2.839, 9.386, 9.927], [4.008, 9.13, 7.715], [3.633, 4.684, 9.393], [6.119, 5.39, 8.068], [0.86, 5.498, 9.136], [4.986, 10.058, 11.374], [8.383, 0.942, 12.451], [3.455, 10.267, 8.711], [10.376, 4.302, 12.715], [3.458, 9.446, 11.478], [6.698, 5.622, 6.516], [3.082, 10.198, 5.553], [10.349, 0.39, 10.759], [2.336, 0.606, 7.887], [8.791, 10.193, 13.447], [7.866, 4.524, 6.169], [1.017, 1.962, 12.557], [9.377, 0.523, 6.722], [7.292, 7.122, 6.16], [1.704, 3.716, 6.273], [3.676, 7.601, 5.42], [1.979, 0.696, 6.292], [2.271, 10.287, 12.166], [6.066, 7.317, 12.457], [3.804, 6.419, 7.6], [4.608, 0.813, 9.234], [3.979, 4.346, 13.49], [6.266, 1.921, 11.072], [8.884, 2.026, 6.269], [8.414, 7.812, 9.137], [9.402, 3.874, 8.179], [4.685, 5.792, 8.791], [0.396, 0.261, 6.144], [1.648, 3.645, 10.718], [8.425, 6.12, 12.731], [2.661, 4.949, 5.71], [9.754, 5.168, 9.084], [0.123, 4.007, 5.911], [1.295, 9.554, 16.074], [7.225, 2.063, 12.388], [4.325, 5.377, 12.269], [7.795, 7.451, 10.571], [7.172, 8.71, 6.592], [8.933, 4.708, 12.12], [2.341, 4.179, 13.338], [8.358, 9.813, 6.223], [4.127, 9.036, 6.099], [3.829, 6.07, 6.017], [2.122, 2.226, 5.716], [4.745, 6.804, 11.704], [5.871, 0.531, 10.356], [5.762, 9.239, 5.926], [9.607, 8.859, 9.461], [3.573, 8.997, 15.33], [5.066, 8.454, 16.647], [5.891, 2.927, 17.222], [3.814, 9.451, 22.045], [0.312, 5.57, 23.525], [2.061, 1.614, 23.149], [6.465, 4.948, 16.338], [7.309, 4.207, 22.055], [5.532, 10.397, 19.22], [2.062, 6.867, 23.153], [9.052, 5.617, 21.574], [7.314, 8.015, 23.58], [9.05, 0.366, 21.562], [0.312, 8.012, 23.576], [5.546, 8.238, 18.612], [0.312, 4.204, 22.051], [7.648, 9.624, 19.812], [5.427, 5.217, 18.111], [4.278, 1.477, 19.013], [5.565, 8.336, 21.765], [8.217, 5.114, 17.305], [2.061, 5.616, 21.57], [0.743, 6.919, 19.05], [2.176, 8.36, 19.363], [7.309, 2.762, 23.578], [7.311, 9.453, 22.046], [9.058, 3.09, 21.762], [9.167, 8.26, 19.259], [9.061, 8.337, 21.762], [0.311, 9.452, 22.047], [7.306, 0.32, 23.52], [3.467, 6.818, 19.611], [5.428, 3.132, 19.174], [0.294, 4.451, 19.959], [9.057, 1.616, 23.148], [5.56, 3.09, 21.764], [2.049, 5.266, 19.348], [5.563, 5.619, 21.572], [2.061, 4.607, 17.547], [8.413, 0.004, 14.966], [8.846, 4.877, 19.176], [2.971, 8.551, 17.477], [3.813, 0.317, 23.518], [2.063, 3.087, 21.759], [0.312, 2.76, 23.571], [8.741, 1.134, 19.296], [5.559, 0.367, 21.56], [3.812, 8.011, 23.576], [7.777, 6.792, 19.463], [2.062, 8.337, 21.761], [6.753, 1.568, 19.52], [5.563, 6.866, 23.158], [3.805, 4.149, 19.966], [6.763, 1.524, 16.041], [5.56, 1.613, 23.149], [9.064, 2.96, 18.899], [0.34, 1.615, 15.564], [0.304, 0.319, 23.518], [5.672, 6.479, 19.568], [6.335, 1.55, 13.668], [10.026, 0.015, 16.54], [6.089, 6.937, 15.978], [3.762, 9.553, 19.982], [7.046, 4.322, 19.973], [7.308, 5.57, 23.536], [9.06, 6.867, 23.158], [3.808, 2.759, 23.578], [3.812, 4.203, 22.052], [2.059, 0.364, 21.566], [7.326, 3.362, 15.277], [3.812, 5.569, 23.527], [4.62, 1.594, 15.143], [2.429, 1.333, 15.286], [5.039, 2.008, 13.944], [10.411, 10.096, 13.24], [9.288, 8.828, 17.467], [4.662, 4.708, 14.878], [2.529, 9.045, 16.221], [1.427, 7.705, 9.415], [0.35, 9.246, 19.988], [0.822, 2.873, 17.483], [9.458, 3.224, 15.412], [0.061, 0.748, 18.358], [2.096, 1.14, 19.271], [3.557, 3.438, 16.598], [4.472, 2.838, 13.031]]}, "structure_after_r2SCAN": {"cell_angstrom": [10.5, 10.5, 29.0], "elements": "O O Si O O O O Si O O O Si O O O Si O Si Si O O O O O O O Si O Si Si O O O Si O O Si O Si O Si O O O O Si O O Si O Si O O O O Si O O Si O O Si Si O O Si Si O Si Si O O O Hf O Hf O Hf Hf Hf Hf Hf O O O O O Hf O O O O O O O Hf O Hf O Hf O Hf O O Hf O Hf O Hf O O O Hf O O O O Hf O O O O O Hf O Hf Hf O O O Hf O Hf O O O O Hf O Hf O O O O Ag B O O O B Ag O Ag Ag O Ag Ag O", "tags": "01110110011110011111010011011001010100000110011000001100011110110000110111122212122222121112121122212221112212111122212212121121121111112222212111111111111111", "positions_angstrom": [[8.967, 6.445, 8.463], [7.474, 1.36, 17.381], [1.144, 3.546, 12.288], [4.917, 6.77, 10.052], [9.405, 0.626, 8.349], [4.777, 10.856, 17.549], [9.08, 4.852, 10.487], [9.169, 3.607, 6.594], [5.308, 5.463, 5.635], [7.734, 3.516, 12.401], [8.253, 8.78, 12.683], [7.6, 7.446, 12.13], [3.48, 7.953, 11.934], [7.286, 8.563, 8.226], [1.901, 3.538, 7.876], [0.675, 0.463, 12.188], [7.412, 10.552, 10.015], [2.061, 4.283, 9.306], [9.082, 10.465, 9.788], [2.811, 9.406, 9.915], [4.008, 9.13, 7.715], [3.628, 4.674, 9.38], [6.119, 5.39, 8.068], [0.86, 5.498, 9.136], [4.926, 10.052, 11.376], [8.197, 0.892, 12.618], [3.455, 10.267, 8.711], [10.255, 4.284, 12.622], [3.39, 9.488, 11.484], [6.698, 5.622, 6.516], [3.082, 10.198, 5.553], [10.255, 0.47, 10.792], [2.336, 0.606, 7.887], [8.731, 10.109, 13.515], [7.866, 4.524, 6.169], [0.986, 1.983, 12.587], [9.377, 0.523, 6.722], [7.292, 7.122, 6.16], [1.704, 3.716, 6.273], [3.676, 7.601, 5.42], [1.979, 0.696, 6.292], [2.188, 10.312, 12.13], [6.015, 7.414, 12.407], [3.804, 6.419, 7.6], [4.608, 0.813, 9.234], [3.759, 4.552, 13.527], [6.148, 1.906, 11.191], [8.884, 2.026, 6.269], [8.414, 7.812, 9.137], [9.402, 3.874, 8.179], [4.685, 5.792, 8.791], [0.396, 0.261, 6.144], [1.583, 3.599, 10.672], [8.297, 6.085, 12.675], [2.661, 4.949, 5.71], [9.754, 5.168, 9.084], [0.123, 4.007, 5.911], [0.436, 9.769, 16.389], [7.072, 2.045, 12.559], [4.259, 5.471, 12.265], [7.732, 7.407, 10.514], [7.172, 8.71, 6.592], [8.804, 4.672, 12.082], [2.174, 4.329, 13.211], [8.358, 9.813, 6.223], [4.127, 9.036, 6.099], [3.829, 6.07, 6.017], [2.122, 2.226, 5.716], [4.689, 6.876, 11.689], [5.828, 0.551, 10.408], [5.762, 9.239, 5.926], [9.573, 8.884, 9.497], [2.756, 9.477, 15.705], [4.198, 8.956, 17.087], [4.646, 3.675, 17.612], [2.925, 10.008, 22.456], [-0.576, 6.127, 23.936], [1.172, 2.172, 23.559], [5.617, 5.469, 16.809], [6.42, 4.764, 22.466], [4.662, 10.897, 19.706], [1.173, 7.424, 23.564], [8.163, 6.174, 21.984], [6.425, 8.572, 23.99], [8.161, 0.923, 21.972], [-0.577, 8.57, 23.986], [4.661, 8.81, 19.049], [-0.577, 4.761, 22.461], [6.725, 10.177, 20.252], [4.575, 5.87, 18.572], [3.395, 2.033, 19.608], [4.676, 8.894, 22.175], [7.353, 5.576, 17.745], [1.172, 6.173, 21.98], [-0.239, 7.503, 19.534], [1.279, 8.943, 19.767], [6.42, 3.319, 23.988], [6.422, 10.01, 22.456], [8.169, 3.648, 22.172], [8.382, 8.645, 19.765], [8.172, 8.894, 22.172], [-0.578, 10.009, 22.457], [6.417, 0.877, 23.93], [2.511, 7.392, 20.022], [4.493, 3.711, 19.626], [-0.58, 4.964, 20.352], [8.168, 2.173, 23.558], [4.671, 3.647, 22.174], [1.151, 5.824, 19.763], [4.674, 6.176, 21.982], [1.127, 5.24, 17.913], [8.331, -0.372, 15.018], [7.977, 5.242, 19.609], [2.143, 8.991, 17.857], [2.924, 0.874, 23.929], [1.174, 3.644, 22.169], [-0.577, 3.317, 23.981], [7.949, 1.442, 19.414], [4.67, 0.924, 21.97], [2.923, 8.568, 23.986], [6.874, 7.275, 19.898], [1.173, 8.894, 22.172], [5.905, 2.064, 19.425], [4.674, 7.423, 23.568], [2.877, 4.73, 20.368], [5.664, 2.144, 16.884], [4.671, 2.17, 23.559], [8.211, 3.34, 19.289], [-0.301, 1.944, 15.745], [-0.585, 0.876, 23.929], [4.814, 7.085, 20.027], [6.164, 1.711, 13.842], [9.29, 0.339, 16.734], [5.187, 7.426, 16.38], [2.837, 10.089, 20.387], [6.178, 4.745, 20.394], [6.42, 6.127, 23.946], [8.172, 7.424, 23.568], [2.92, 3.316, 23.988], [2.923, 4.76, 22.463], [1.17, 0.921, 21.976], [6.427, 3.753, 15.814], [2.923, 6.126, 23.938], [4.293, 1.868, 15.277], [1.925, 1.943, 15.726], [4.918, 2.248, 14.154], [10.35, 10.13, 13.254], [8.435, 9.478, 18.069], [4.058, 5.133, 14.972], [1.704, 9.43, 16.578], [1.371, 7.698, 9.571], [-0.561, 9.883, 20.392], [0.104, 3.363, 17.634], [8.528, 3.301, 15.679], [-0.68, 1.299, 18.528], [1.213, 1.715, 19.62], [2.378, 4.962, 16.336], [4.431, 3.112, 13.209]]}, "run_times": ["melt and quench of 2 cells with the learned potential PET-MAD, 64 runs (158 atoms): 3,214 to 6,331 s each on 4 vCPUs (AMD EPYC, Intel Xeon).", "r²SCAN relaxation, 126 runs (158 atoms): 135 to 856 s each on 16 vCPUs (AMD EPYC, Intel Xeon).", "HSE06 single point, 4 runs (158 atoms): 378 to 540 s each on 16 vCPUs (AMD EPYC)."]}